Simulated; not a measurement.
{"material": "amorphous Ta₇₄Ti₂₆ oxide", "family": "optical oxide films and glasses", "design": {"base": "Ta", "second": "Ti", "second_percent": 26, "third": null, "third_percent": 0, "fourth": null, "fourth_percent": 0}, "nominal_atomic_percent": {"O": 70.33, "Ta": 21.96, "Ti": 7.72}, "method": "One cell of this glass, which learned potentials quenched from the melt and DFT then relaxed. One cell's values scatter about the glass's. Springs kept the hot anions from pairing. So fast a quench leaves more disorder than a real glass has, and the composition may really crystallise or unmix. VASP then calculated the cells in r²SCAN+rVV10 at one k-point, without spin. A cell counts as relaxed if no force is over 0.15 eV/Å. A learned potential proposes how the ions follow a strain or a field, and directions in which it slides are pinned. That can leave one cell's modulus a fifth too high. The moduli are Voigt's averages, an upper bound. Neighbours are counted within 1.32 times the cation's usual distance to its three nearest anions, and their means are over the cations. The mean bond length averages each kind of bond's median. The formation energy is from the elements' crystals and molecules, whose runs had their own cutoff and k-meshes, with no correction. The electrons' responses are plain r²SCAN's. The spectrum is of independent electrons on a finer mesh, with the empty bands raised by HSE06's shift. Tauc's line is fitted where α is 30,000 to 200,000 per cm, and no gap is given where it ends well below the cells' lowest transitions. The index is at 633 nm, from ε∞ in a finite field, with that spectrum's dispersion.", "check_against_measurements": {"summary": "Against measurements on dense films and bulk glasses of oxides and oxynitrides, this method's mean error, and its root-mean-square error in a change, were: density 1% low and 5% (45 cases); Young's modulus 18% low and 21% (29 cases); index 1% high and 3% (34 cases); dielectric constant κ 3% low and 37% (76 cases); Tauc gap 13% low and 23% (31 cases, and 1 with no value). Over amorphous materials of all sorts, they were 1% high and 2% for 50 bond lengths, and 1% high and 13% for 53 coordination numbers. No formation energy or thermal conductivity was compared.", "properties": {"density": {"bar": "met", "least_change_taken_as_resolved": "12%"}, "Young's modulus": {"bar": "missed, with an error in a change of 21% (23% among films), against a bar of 11% and 64% for predicting no change", "least_change_taken_as_resolved": "26%"}, "refractive index": {"bar": "missed, with an error in a change of 4.1% among films, against a bar of 3.5% and 19% for predicting no change", "least_change_taken_as_resolved": "7%"}, "dielectric constant κ": {"bar": "missed, with an error in a change of 37% (45% among films), against a bar of 15% and 90% for predicting no change", "least_change_taken_as_resolved": "57%"}, "Tauc gap": {"bar": "missed, with an error in a change of 23%, against a bar of 9% and 39% for predicting no change", "least_change_taken_as_resolved": "26%"}, "mean bond length": {"bar": "missed, with an error in a change of 2.7% among films, against a bar of 2% and 22% for predicting no change", "least_change_taken_as_resolved": "4%"}, "mean coordination number": {"bar": "missed, with an error in a change of 13% (15% among films), against a bar of 10% and 69% for predicting no change", "least_change_taken_as_resolved": "17%"}}}, "atoms_in_the_cell": {"O": 71, "Ta": 22, "Ti": 8}, "density_g_per_cm3": 6.443, "youngs_modulus_gpa": 70.614, "mean_coordination": 5.567, "mean_bond_length_angstrom": 1.951, "formation_energy_ev_per_atom": -3.063, "static_dielectric_constant": 18.006, "refractive_index": 2.111, "tauc_gap_ev": 4.448, "bulk_modulus_gpa": 53.096, "shear_modulus_gpa": 27.62, "electronic_dielectric_constant": 4.26, "hse06_gap_between_levels_at_gamma_ev": 4.431, "failures": [], "structure_from_the_learned_potential": {"cubic_cell_side_angstrom": 11.371, "positions_angstrom": {"O": [[7.041, 4.082, 1.985], [5.779, 2.15, 0.713], [11.346, 4.576, 0.551], [0.718, 5.341, 9.284], [5.712, 5.388, 5.385], [3.073, 10.111, 4.235], [6.852, 11.079, 11.355], [5.669, 8.289, 4.546], [7.234, 1.694, 3.244], [6.802, 4.593, 10.816], [9.978, 6.964, 10.403], [9.345, 5.907, 8.255], [8.854, 10.679, 10.089], [8.17, 6.276, 0.625], [0.79, 6.495, 3.896], [10.187, 1.522, 10.02], [1.154, 4.081, 2.971], [6.098, 0.551, 8.226], [1.196, 8.015, 11.271], [0.569, 1.011, 4.65], [2.103, 5.797, 1.208], [3.171, 5.304, 4.316], [0.023, 9.144, 9.152], [0.923, 2.852, 10.415], [4.59, 5.589, 2.365], [3.455, 7.545, 5.176], [2.897, 3.693, 9.314], [1.32, 7.774, 6.709], [3.699, 8.564, 10.391], [8.764, 8.71, 0.738], [7.794, 3.854, 4.908], [5.889, 2.179, 6.081], [1.32, 2.134, 7.466], [7.679, 3.743, 7.749], [3.423, 1.419, 10.662], [9.74, 4.782, 2.958], [0.932, 10.777, 2.517], [5.318, 6.979, 0.222], [9.505, 11.321, 2.22], [9.243, 3.961, 10.143], [3.427, 1.279, 5.483], [5.16, 4.253, 7.73], [1.264, 0.302, 9.723], [4.454, 10.076, 6.873], [3.119, 8.527, 1.876], [2.652, 5.288, 6.901], [3.004, 3.577, 0.657], [7.167, 10.244, 2.324], [10.246, 9.201, 6.268], [0.102, 1.868, 1.397], [9.846, 2.165, 3.682], [3.503, 1.039, 8.006], [10.676, 11.122, 7.831], [7.853, 9.965, 7.78], [3.75, 2.729, 2.799], [10.757, 10.177, 0.172], [0.191, 5.461, 6.199], [3.683, 0.133, 1.766], [10.829, 7.176, 1.772], [7.546, 1.877, 9.97], [10.4, 3.264, 7.805], [7.086, 6.869, 9.456], [6.056, 9.465, 9.496], [8.934, 2.665, 1.034], [3.098, 5.929, 10.27], [5.603, 11.045, 4.901], [6.682, 6.659, 3.017], [8.638, 1.163, 7.346], [8.533, 10.958, 4.935], [1.637, 10.555, 6.745], [4.586, 6.926, 8.339]], "Ta": [[10.911, 5.029, 7.87], [1.807, 6.35, 5.434], [7.089, 11.33, 3.794], [10.655, 8.152, 0.255], [8.435, 3.353, 3.269], [1.709, 4.578, 10.844], [4.996, 6.501, 4.171], [2.951, 4.392, 2.574], [5.395, 7.796, 9.787], [11.026, 0.862, 2.873], [10.903, 11.075, 9.811], [3.733, 5.17, 8.356], [8.446, 5.792, 10.116], [4.893, 0.608, 6.801], [8.78, 2.53, 8.608], [0.403, 9.266, 7.327], [1.746, 0.976, 6.11], [4.001, 1.834, 1.001], [9.064, 10.736, 6.755], [8.487, 10.495, 0.764], [2.908, 7.483, 0.318], [6.511, 5.843, 1.387]], "Ti": [[7.053, 10.994, 9.504], [7.315, 2.977, 0.109], [2.309, 1.798, 9.206], [10.607, 2.88, 0.046], [6.461, 3.819, 6.342], [4.342, 9.299, 5.262], [11.315, 5.468, 2.49], [2.644, 10.216, 2.526]]}}, "structure_relaxed_by_dft": {"cubic_cell_side_angstrom": 11.233, "positions_angstrom": {"O": [[6.88, 4.058, 1.889], [5.779, 2.115, 0.545], [11.174, 4.503, 0.527], [0.878, 5.397, 9.189], [5.634, 5.59, 5.378], [2.762, 10.103, 4.339], [6.663, 10.868, 11.066], [5.391, 8.385, 4.473], [7.14, 1.654, 3.169], [6.608, 4.698, 10.618], [9.988, 6.76, 10.308], [9.314, 5.915, 8.067], [8.741, 10.6, 9.927], [8.157, 6.168, 0.627], [0.805, 6.472, 3.829], [10.097, 1.52, 9.865], [1.15, 3.994, 2.989], [6.273, 0.666, 7.747], [1.396, 7.877, 0.109], [0.166, 0.509, 4.77], [1.956, 5.689, 1.236], [3.219, 5.265, 4.261], [11.122, 8.878, 9.277], [0.941, 2.802, 10.288], [4.337, 5.776, 2.127], [3.205, 7.518, 5.316], [2.91, 3.633, 9.235], [0.865, 7.105, 6.966], [3.667, 8.519, 10.481], [8.672, 8.55, 0.537], [7.651, 3.936, 4.729], [5.575, 2.471, 5.798], [1.203, 1.616, 7.491], [7.747, 3.699, 7.437], [3.324, 1.261, 10.664], [9.609, 4.754, 2.829], [0.998, 10.704, 2.395], [5.364, 7.113, 0.243], [9.277, 11.097, 2.228], [8.964, 3.92, 10.047], [3.078, 1.21, 5.508], [5.32, 4.363, 7.777], [1.325, 0.158, 9.665], [4.311, 10.163, 6.844], [3.238, 8.347, 2.15], [2.731, 5.141, 6.863], [2.996, 3.48, 0.687], [6.941, 10.042, 2.187], [10.096, 8.922, 6.188], [0.041, 1.791, 1.383], [9.748, 2.165, 3.621], [3.723, 1.383, 8.032], [10.668, 10.768, 7.741], [7.844, 9.845, 7.674], [3.856, 2.708, 2.812], [10.628, 10.109, 0.246], [0.298, 4.922, 5.888], [3.865, 0.079, 1.928], [10.684, 7.142, 1.73], [7.473, 1.854, 9.691], [10.488, 3.431, 7.949], [7.051, 7.065, 9.39], [5.757, 9.608, 9.056], [8.771, 2.63, 1.01], [3.282, 5.791, 10.324], [5.367, 11.068, 4.779], [6.518, 6.611, 3.002], [8.895, 1.166, 7.146], [8.282, 10.713, 4.824], [1.686, 9.89, 6.779], [4.44, 6.997, 8.236]], "Ta": [[10.982, 5.188, 7.68], [1.773, 6.1, 5.364], [6.871, 11.147, 3.664], [10.743, 8.094, 0.146], [8.32, 3.328, 3.124], [1.718, 4.527, 10.717], [4.872, 6.589, 4.076], [2.917, 4.303, 2.544], [5.289, 7.949, 9.599], [10.785, 0.739, 2.867], [10.795, 10.948, 9.727], [3.795, 5.138, 8.348], [8.367, 5.836, 9.91], [4.821, 0.839, 6.599], [8.816, 2.553, 8.405], [0.269, 8.843, 7.415], [1.518, 0.488, 6.09], [4.053, 1.761, 1.04], [9.024, 10.551, 6.571], [8.299, 10.292, 0.683], [3.194, 7.25, 0.589], [6.473, 5.847, 1.295]], "Ti": [[6.998, 10.997, 9.24], [7.262, 3.048, 11.177], [2.323, 1.735, 9.142], [10.494, 2.817, 0.077], [6.397, 3.982, 6.17], [4.039, 9.258, 5.353], [11.194, 5.474, 2.395], [2.67, 10.094, 2.555]]}}, "run_times": ["melt and quench on the learned potential PET-MAD-S 1.6 (with VASP's single points, to correct its pressure), 6 runs (98 to 101 atoms): 7,292 to 8,422 s each on 4 vCPUs (AMD EPYC).", "r²SCAN+rVV10 relaxation in VASP, 6 runs (98 to 101 atoms): 612 to 6,377 s each on 16 vCPUs (AMD EPYC).", "r²SCAN response to a field in VASP, 4 runs (98 to 101 atoms): 1,317 to 2,195 s each on 16 vCPUs (AMD EPYC, Intel Xeon).", "r²SCAN response to a field in VASP (again, by damped steps, as the Born charges had missed their sum rule), 2 runs (101 atoms): 2,015 to 2,637 s each on 16 vCPUs (Intel Xeon).", "r²SCAN+rVV10 force constants in VASP, 4 runs (98 to 101 atoms): 597 to 1,567 s each on 16 vCPUs (AMD EPYC, Intel Xeon).", "r²SCAN+rVV10 elastic constants in VASP, with no result: 1,687 s on 16 vCPUs (AMD EPYC).", "HSE06 levels in VASP, 4 runs (98 to 101 atoms): 348 to 544 s each on 16 vCPUs (AMD EPYC).", "r²SCAN optical spectrum in VASP, 4 runs (98 to 101 atoms): 574 to 835 s each on 16 vCPUs (AMD EPYC, Intel Xeon).", "r²SCAN+rVV10 elastic constants in VASP, 5 runs (98 to 101 atoms): 982 to 1,559 s each on 16 vCPUs (AMD EPYC, Intel Xeon)."]}